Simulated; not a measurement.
{"formula": "Ca4NiSn8", "space_group": "Pmm2", "property": "relaxed structure and formation energy", "method": {"name": "r²SCAN", "program": "dft", "known_error": "On alloys and other crystals with few anions or none in our tests, it missed measured formation enthalpies by 0.05 eV per atom and volumes by 1.5% on average. Its competing phases and elements may have used any of our builds. Put on one zero, their energies agreed within 0.13 meV per atom in nine of ten, but about one magnetic run in fifty ended in another state."}, "notes": ["A learned potential took the relaxation's first steps, and DFT finished it. No distortion of lower symmetry was looked for, except any that an order of spins or orbitals brings, so the crystal may be unstable against one.", "The values with spin–orbit coupling rest on a further run, with no atom moved. All the others leave it out.", "The hull is built from a list of measured and predicted phases of these elements, in the same method. Most of those were relaxed by a learned potential and then loosely by DFT, which in a few left the potential's cell as it was.", "In our tests the cohesive energies of 22 transition metals missed by 0.4 eV per atom on average, and a compound carries its elements' errors in proportion.", "The states at the Fermi level are averaged over about 0.1 eV.", "A label such as Ca1 counts that element's sites, in the structure's order.", "The formation energy is relative to fcc Ca, ferromagnetic fcc Ni and grey Sn.", "Our list of phases has no other structure of this formula, so none was compared.", "r²SCAN puts grey tin, the reference for Sn, about 0.1 eV per atom too far below white tin, the metal (against the real difference in Mehl et al., arXiv:2010.07168). So a metal's formation energy can be about 0.1 eV too high for each Sn atom, as our fit to measured intermetallics also finds, with a wide scatter. That changes its energy above the hull only where elemental Sn is a competing phase."], "structure": {"cell": {"a": 4.498, "b": 4.645, "c": 16.286}, "sites": [["Ca", "1a", 0, 0, 0], ["Ca", "1b", 0, 0.5, 0.4888], ["Ca", "1c", 0.5, 0, 0.1827], ["Ca", "1d", 0.5, 0.5, 0.6933], ["Ni", "1a", 0, 0, 0.7917], ["Sn", "1a", 0, 0, 0.3398], ["Sn", "1a", 0, 0, 0.6387], ["Sn", "1b", 0, 0.5, 0.1581], ["Sn", "1b", 0, 0.5, 0.859], ["Sn", "1c", 0.5, 0, 0.5221], ["Sn", "1c", 0.5, 0, 0.8557], ["Sn", "1d", 0.5, 0.5, 0.0257], ["Sn", "1d", 0.5, 0.5, 0.3265]], "relaxed_in": "r²SCAN", "before_relaxation": {"source": "a calculated one from the Alexandria database", "space_group": "Pmm2", "cell": {"a": 4.582, "b": 4.687, "c": 16.137}, "sites": [["Ca", "1a", 0, 0, 0], ["Ca", "1b", 0, 0.5, 0.4859], ["Ca", "1c", 0.5, 0, 0.1787], ["Ca", "1d", 0.5, 0.5, 0.6913], ["Ni", "1a", 0, 0, 0.7912], ["Sn", "1a", 0, 0, 0.334], ["Sn", "1a", 0, 0, 0.6351], ["Sn", "1b", 0, 0.5, 0.1614], ["Sn", "1b", 0, 0.5, 0.8591], ["Sn", "1c", 0.5, 0, 0.5151], ["Sn", "1c", 0.5, 0, 0.8553], ["Sn", "1d", 0.5, 0.5, 0.0208], ["Sn", "1d", 0.5, 0.5, 0.3263]]}}, "values": {"formation_energy_eV_per_atom": -0.446, "energy_above_hull_meV_per_atom": 83, "cohesive_energy_eV_per_atom": 3.45, "band_gap_eV": 0.0, "states_at_fermi_level_per_eV_per_atom": 0.49, "unenhanced_sommerfeld_coefficient_mJ_per_K2_per_mol_of_atoms": 1.16, "density_g_per_cm3": 5.7, "volume_Å3_per_atom": 26.17, "magnetic_order": "none", "formation_energy_with_spin_orbit_eV_per_atom": -0.446, "band_gap_with_spin_orbit_eV": 0.0, "states_at_fermi_level_with_spin_orbit_per_eV_per_atom": 0.5, "dimensions_of_bonding": 3, "is_polar": true, "nearest_neighbours_Å": {"Ni–Sn": 2.48, "Sn–Sn": 2.94, "Ca–Sn": 3.25}, "neighbours": {"Ca1": "10 Sn at 3.25 to 3.47 Å, 1 Ni at 3.39 Å and 2 Ca at 3.73 Å", "Ca2 and Ca3": "10 Sn at 3.26 to 3.47 Å and 2 Ca at 3.73 to 4.02 Å", "Ca4": "10 Sn at 3.35 to 3.63 Å, 4 Ni at 3.61 Å and 2 Ca at 4.02 Å", "Ni": "5 Sn (2 at 2.48, 1 at 2.49 and 2 at 2.57 Å) and 5 Ca (1 at 3.39 and 4 at 3.61 Å)", "Sn1": "4 Sn at 3.24 Å and 4 Ca (2 at 3.36 and 2 at 3.41 Å)", "Sn2": "1 Ni at 2.49 Å, 2 Sn at 2.94 Å and 6 Ca (4 at 3.35 and 2 at 3.37 Å)", "Sn3": "4 Sn (2 at 3.12 and 2 at 3.55 Å) and 6 Ca (4 at 3.26 and 2 at 3.47 Å)", "Sn4 and Sn6": "2 Ni at 2.48 to 2.57 Å (130° apart), 6 Sn at 3.23 to 3.61 Å and 4 Ca at 3.25 to 3.52 Å", "Sn5": "2 Sn at 2.94 Å (100° apart) and 6 Ca (4 at 3.28 and 2 at 3.63 Å)", "Sn7": "6 Sn (2 at 3.12, 2 at 3.53 and 2 at 3.61 Å) and 6 Ca (4 at 3.26 and 2 at 3.45 Å)", "Sn8": "6 Sn (4 at 3.24 and 2 at 3.55 Å) and 4 Ca (2 at 3.30 and 2 at 3.47 Å)"}, "lowest_mixture_of_other_formulas": [{"formula": "CaSn2", "space_group": "R-3m", "share_of_atoms": 0.731, "formation_energy_eV_per_atom": -0.548, "structure_is_by_analogy": true}, {"formula": "Ni6Sn5", "space_group": "C2/c", "share_of_atoms": 0.141, "formation_energy_eV_per_atom": -0.226, "structure_is_from": "our own calculations"}, {"formula": "CaSn", "space_group": "Cmcm", "share_of_atoms": 0.128, "formation_energy_eV_per_atom": -0.75, "structure_is_from": "the Materials Project"}], "energy_above_that_mixture_meV_per_atom": 83}, "notes_on_the_results": {"notes": ["The relaxed crystal is itself among the listed phases, one from Alexandria.", "No moments survive from a start with parallel spins."]}, "run_times": {"relaxation_and_ground_state": ["The learned potential PET-OMat, first guess at the structure, which DFT may not use (13 atoms): 11 s on 4 vCPUs (Intel Xeon).", "r²SCAN single point, 2 runs (13 atoms): 21 s (112 k-points, light settings) and 30 s (32 k-points, spin-polarised) on 4 vCPUs (AMD EPYC).", "r²SCAN single point, 2 runs (13 atoms): 19 s (256 k-points) and 19 s (112 k-points, spin-polarised, light settings) on 16 vCPUs (Intel Xeon).", "r²SCAN relaxation, 2 runs (13 atoms, 5 steps): 21 s (112 k-points) and 96 s (256 k-points) on 16 vCPUs (Intel Xeon).", "r²SCAN single point with band energies (13 atoms, 140 k-points, bands at 150 k-points): 27 s on 16 vCPUs (Intel Xeon).", "r²SCAN single point with density of states (13 atoms, 70 k-points, 560-point k-mesh for the density of states): 23 s on 16 vCPUs (AMD EPYC).", "r²SCAN+SOC single point with density of states (13 atoms, 70 k-points, 560-point k-mesh for the density of states): 2.0 min on 16 vCPUs (Intel Xeon).", "Together these used 91 vCPU-minutes."]}}